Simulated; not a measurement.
{"material": "amorphous Ta₅₂Ga₂₆Zn₂₂ oxide", "nominal_atomic_percent": {"Ga": 8.93, "O": 65.64, "Ta": 17.87, "Zn": 7.56}, "how_its_cells_were_made": "The learned potential PET-MAD-S 1.6 cooled 6 melts of about 97 atoms (starting temperature 3700 to 4300 K) at 82 to 95 K/ps, with its pressure corrected to DFT's, to 45% of their starting temperature, and then to 300 K in a few ps. VASP, in r²SCAN+rVV10 without spin, then relaxed each glass's atoms and volume at 0 K. Springs kept the hot anions from pairing. So fast a quench leaves more disorder than a real glass has, and the composition may really crystallise or unmix.", "cells": 6, "density": {"method": "The volume that VASP's r²SCAN+rVV10 gave after the learned potential's quench.", "known_error": "It was 4% from the measured density (root mean square) in 45 oxide glasses and dense films.", "g_per_cm3": 6.93}, "thermal_conductivity": {"method": "Calculated by the harmonic theory of Allen and Feldman, in r²SCAN+rVV10 without spin, by our plane-wave PAW DFT code. That relaxed each cell's atoms again at its volume, to 0.003 eV/Å, and found its force constants by perturbation theory, at 500 eV and Γ. They were interpolated to 4×4×4 wavevectors, with the long-ranged forces of the Born charges. A mode's diffusivity sums its couplings to the others by the heat flux, and we gave that sum's delta function a Gaussian's standard deviation of 1.1 meV, which is four spacings of the lower half of the modes. The modes have Bose–Einstein statistics, and the structure is frozen at every temperature. Anharmonicity, the long free paths of sound waves, any electrons' heat and a film's interfaces are left out.", "known_error": "It usually reads low, and it failed its check on films. For about 55 bulk oxide glasses at room temperature, it gave a median 0.8 of the measured value, and 0.65 to 1.1 for eight in ten. About a quarter of those were measured as diffusivities, which we multiplied by our own heat capacities. For 19 oxide and nitride films the median was 0.8 too, but that range was 0.5 to 1.6, and it predicted the changes between one laboratory's films no better than assuming none. In–Zn and In–Ga–Zn oxides read 0.45 to 0.75, and no oxide of Hf or Zr could be checked. Other temperatures are nearly unchecked, and the cold values can be much lower still, as Si₃N₄'s was at 100 K.", "numerical_tests": "In tests on three to fourteen oxide cells each, other k-points, a higher cutoff or HSE06 moved the value at 300 K by under 2%. Twice the atoms moved Al₂O₃'s by 2%, and SiO₂'s by −1 ± 8%. VASP's force constants, with our own sum, agreed within 3% in two cells.", "cautions": ["Some of these results are doubtful; see the notes after them."], "at_300_k_w_per_m_k": 0.726, "its_standard_error_over_the_cells": 0.03, "by_cell_at_300_k_w_per_m_k": {"1": 0.679, "2": 0.795, "3": 0.662, "4": 0.672, "5": 0.742, "6": 0.806}, "thermal_diffusivity_at_300_k_mm2_per_s": 0.303, "by_temperature_w_per_m_k": {"100 K": 0.387, "150 K": 0.516, "200 K": 0.608, "250 K": 0.676, "300 K": 0.726, "400 K": 0.791, "500 K": 0.829, "600 K": 0.852}, "notes_on_the_results": {"cautions": ["In cells 4 and 5, some interpolated modes away from Γ are imaginary, and are left out."]}}, "minimum_thermal_conductivity": {"method": "Cahill and Pohl's formula, for comparison, with the speeds of sound from Voigt's averages of VASP's r²SCAN+rVV10 elastic constants. For those a learned potential proposed how the ions follow a strain.", "known_error": "For about 75 oxides and nitrides, the value at 300 K was a median 1.0 times the measured one, and 0.7 to 1.6 for eight in ten. Such cells' Young's moduli average about a fifth under the measured ones, so the speeds are probably a tenth low.", "longitudinal_and_transverse_speeds_km_per_s": [4.43, 2.37], "at_300_k_w_per_m_k": 0.84, "at_high_temperature_w_per_m_k": 0.92}, "thermodynamics": {"method": "Our harmonic sums over the same r²SCAN+rVV10 modes of our DFT code, at constant volume.", "known_error": "They weren't checked against measurements. They leave out anharmonicity, expansion, the glass transition and the configurational entropy.", "heat_capacity_j_per_g_k": {"100 K": 0.153, "150 K": 0.222, "200 K": 0.275, "250 K": 0.315, "300 K": 0.345, "400 K": 0.385, "500 K": 0.408, "600 K": 0.423}, "vibrational_entropy_at_300_k_j_per_k_and_mole_of_atoms": 20.7, "zero_point_energy_mev_per_atom": 69.5}, "vibrations": {"method": "Our sums over the same harmonic r²SCAN+rVV10 modes and Allen–Feldman diffusivities of our DFT code, with the cells pooled. A participation ratio is 1 where all atoms share a mode's energy equally.", "known_error": "They weren't checked against measurements. In four cells of various glasses, VASP's wavenumbers agreed within about 5 cm⁻¹ (root mean square). So small a cell describes the lowest band poorly, and overstates a localised mode's participation ratio.", "columns": ["per cent of the modes", "their mean diffusivity in mm²/s", "per cent of the conductivity at 300 K", "their mean participation ratio at Γ", "per cent of the infrared intensity at Γ, by the Born charges of every cell"], "by_wavenumber_per_cm": {"0 to 100": [11.3, 0.481, 23.7, 0.26, 1.0], "100 to 200": [18.8, 0.337, 26.8, 0.36, 5.0], "200 to 300": [17.0, 0.287, 19.2, 0.4, 14.0], "300 to 400": [12.8, 0.242, 10.9, 0.33, 13.6], "400 to 500": [11.1, 0.19, 6.5, 0.25, 15.1], "500 to 600": [9.0, 0.2, 4.6, 0.18, 16.9], "600 to 700": [7.9, 0.261, 4.3, 0.2, 17.5], "700 to 800": [5.2, 0.288, 2.5, 0.18, 8.8], "800 to 900": [3.8, 0.247, 1.2, 0.15, 4.7], "900 to 1000": [2.9, 0.136, 0.4, 0.09, 3.1], "1000 to 1100": [0.3, 0.018, 0.0, 0.04, 0.2]}}, "dielectric_response": {"method": "Perturbation theory in r²SCAN+rVV10 by our DFT code, on a shifted 2×2×2 mesh, with the ions' part from the harmonic modes at Γ. One soft mode can dominate that part in a cell, so these are medians over every cell.", "known_error": "These weren't themselves checked against measurements. In 356 oxide cells both constants were a median 2% above those of a method in VASP, whose static constant erred by about 25% against measured oxides. That one was 1.6 to 1.8 times too high for five of nine films with much La or Zr, and only 0.4 to 0.6 of the four highest measured constants, those of Nb₂O₅, SrTa₂O₆, LaLuO₃ and a bismuth borate.", "electronic_dielectric_constant": 4.05, "static_dielectric_constant": 17.0, "mean_born_charges_e": {"Ga": 3.24, "O": -2.3, "Ta": 5.87, "Zn": 2.29}}, "run_times": ["r²SCAN+rVV10 relaxation, perturbation theory with a field and Allen–Feldman sums in our DFT code, 6 runs (96 to 99 atoms): 485 to 602 s each on 16 vCPUs (AMD EPYC)."]}